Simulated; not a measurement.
{"material": "amorphous Zr₇₄Hf₂₀Ba₆ oxide", "family": "amorphous high-κ oxides", "design": {"base": "Zr", "second": "Hf", "second_percent": 20, "third": "Ba", "third_percent": 6, "fourth": null, "fourth_percent": 0, "nitrogen": 0}, "nominal_atomic_percent": {"Ba": 2.04, "Hf": 6.8, "O": 65.99, "Zr": 25.17}, "method": "One cell of this glass, which learned potentials quenched from the melt and DFT then relaxed. One cell's values scatter about the glass's. Springs kept the hot anions from pairing. So fast a quench leaves more disorder than a real glass has, and the composition may really crystallise or unmix. VASP then calculated the cells in r²SCAN+rVV10 at one k-point, without spin. A cell counts as relaxed if no force is over 0.15 eV/Å. A learned potential proposes how the ions follow a strain or a field, and directions in which it slides are pinned. That can leave one cell's modulus a fifth too high. The moduli are Voigt's averages, an upper bound. Neighbours are counted within 1.32 times the cation's usual distance to its three nearest anions, and their means are over the cations. The mean bond length averages each kind of bond's median. The formation energy is from the elements' crystals and molecules, whose runs had their own cutoff and k-meshes, with no correction. The electrons' responses are plain r²SCAN's. The spectrum is of independent electrons on a finer mesh, with the empty bands raised by HSE06's shift. Tauc's line is fitted where α is 30,000 to 200,000 per cm, and no gap is given where it ends well below the cells' lowest transitions. The index is at 633 nm, from ε∞ in a finite field, with that spectrum's dispersion.", "check_against_measurements": {"summary": "Against measurements on dense films and bulk glasses of oxides and oxynitrides, this method's mean error, and its root-mean-square error in a change, were: density 1% low and 5% (45 cases); Young's modulus 18% low and 21% (29 cases); index 1% high and 3% (34 cases); dielectric constant κ 3% low and 37% (76 cases); Tauc gap 13% low and 23% (31 cases, and 1 with no value). Over amorphous materials of all sorts, they were 1% high and 2% for 50 bond lengths, and 1% high and 13% for 53 coordination numbers. No formation energy or thermal conductivity was compared.", "properties": {"density": {"bar": "met", "least_change_taken_as_resolved": "12%"}, "Young's modulus": {"bar": "missed, with an error in a change of 21% (23% among films), against a bar of 11% and 64% for predicting no change", "least_change_taken_as_resolved": "26%"}, "refractive index": {"bar": "missed, with an error in a change of 4.1% among films, against a bar of 3.5% and 19% for predicting no change", "least_change_taken_as_resolved": "7%"}, "dielectric constant κ": {"bar": "missed, with an error in a change of 37% (45% among films), against a bar of 15% and 90% for predicting no change", "least_change_taken_as_resolved": "57%"}, "Tauc gap": {"bar": "missed, with an error in a change of 23%, against a bar of 9% and 39% for predicting no change", "least_change_taken_as_resolved": "26%"}, "mean bond length": {"bar": "missed, with an error in a change of 2.7% among films, against a bar of 2% and 22% for predicting no change", "least_change_taken_as_resolved": "4%"}, "mean coordination number": {"bar": "missed, with an error in a change of 13% (15% among films), against a bar of 10% and 69% for predicting no change", "least_change_taken_as_resolved": "17%"}}}, "known_limit": "In the comparison with measurements, five of nine films with much La or Zr had a calculated κ of 1.6 to 1.8 times the measured one, though two of LaLuO₃ had a third too little. So a rise in κ that comes from adding either may not be real.", "atoms_in_the_cell": {"Ba": 2, "Hf": 7, "O": 68, "Zr": 26}, "density_g_per_cm3": 6.249, "youngs_modulus_gpa": 140.297, "mean_coordination": 6.543, "mean_bond_length_angstrom": 2.178, "formation_energy_ev_per_atom": -3.659, "static_dielectric_constant": 21.935, "refractive_index": 2.147, "tauc_gap_ev": 5.1, "bulk_modulus_gpa": 134.84, "shear_modulus_gpa": 52.879, "electronic_dielectric_constant": 4.458, "hse06_gap_between_levels_at_gamma_ev": 4.807, "failures": [], "structure_from_the_learned_potential": {"cubic_cell_side_angstrom": 10.986, "positions_angstrom": {"Ba": [[2.206, 6.32, 1.907], [9.234, 3.331, 1.558]], "Hf": [[9.523, 1.775, 5.593], [3.43, 4.139, 5.257], [7.912, 4.653, 4.912], [5.385, 8.329, 9.082], [1.081, 2.698, 7.703], [5.082, 0.871, 1.231], [3.984, 9.611, 3.346]], "O": [[6.302, 1.159, 10.621], [6.531, 5.832, 5.899], [3.144, 10.247, 5.238], [1.566, 10.439, 8.451], [2.344, 8.352, 6.931], [10.161, 8.65, 6.928], [10.703, 3.767, 8.693], [7.341, 1.256, 8.22], [4.609, 0.474, 3.284], [6.873, 1.169, 2.315], [7.739, 8.528, 6.222], [0.449, 2.508, 5.59], [9.336, 0.373, 4.127], [4.063, 4.903, 0.561], [4.042, 1.81, 10.443], [2.706, 0.662, 1.268], [9.992, 0.753, 1.417], [9.784, 10.202, 9.516], [1.882, 4.147, 3.739], [9.546, 3.498, 4.226], [1.847, 4.322, 6.633], [7.726, 9.99, 0.659], [1.756, 2.061, 9.495], [8.839, 10.914, 6.58], [1.036, 10.042, 0.036], [4.92, 9.707, 1.444], [8.781, 5.282, 8.587], [4.924, 0.656, 7.572], [9.517, 5.236, 0.062], [6.99, 4.714, 0.585], [2.415, 1.265, 6.932], [9.283, 7.496, 9.446], [10.346, 1.529, 7.587], [0.563, 7.18, 10.938], [6.164, 7.613, 10.837], [5.119, 9.086, 7.103], [1.695, 3.605, 0.94], [5.688, 8.694, 3.831], [5.594, 6.683, 2.364], [6.632, 0.691, 5.273], [4.16, 6.713, 8.584], [6.77, 6.784, 8.448], [4.177, 3.759, 8.547], [8.279, 3.109, 6.398], [3.336, 7.722, 4.143], [3.992, 5.891, 6.213], [4.335, 5.096, 3.712], [1.907, 5.185, 9.319], [0.222, 6.568, 7.851], [10.818, 5.727, 3.029], [1.091, 1.346, 3.183], [8.833, 2.109, 10.155], [6.942, 9.724, 8.901], [6.739, 3.637, 3.521], [10.531, 8.185, 4.323], [8.007, 6.135, 3.534], [6.673, 3.827, 8.655], [1.339, 6.454, 5.39], [10.361, 9.119, 1.86], [8.148, 9.034, 3.249], [0.454, 10.436, 5.622], [5.183, 3.361, 5.863], [8.481, 7.466, 1.003], [1.874, 9.468, 3.097], [4.576, 2.719, 2.075], [3.375, 2.224, 4.453], [3.899, 9.861, 9.449], [9.493, 5.699, 5.849]], "Zr": [[5.169, 6.827, 4.498], [10.677, 10.416, 7.734], [10.825, 5.659, 9.594], [9.49, 7.212, 2.807], [9.165, 9.453, 5.142], [2.212, 6.349, 7.476], [1.841, 0.892, 5.068], [8.696, 3.163, 8.481], [8.913, 7.046, 7.358], [5.497, 2.103, 8.874], [6.698, 10.525, 6.983], [2.475, 0.25, 10.168], [2.989, 3.777, 10.276], [6.565, 8.383, 1.716], [5.472, 5.302, 7.679], [10.259, 8.652, 10.873], [8.453, 10.917, 2.337], [0.215, 4.777, 4.816], [5.56, 4.657, 1.91], [5.614, 2.01, 4.272], [8.008, 0.251, 9.967], [7.796, 6.172, 10.383], [2.485, 2.609, 2.428], [1.506, 8.441, 5.052], [0.749, 10.702, 1.895], [3.386, 10.217, 7.334]]}}, "structure_relaxed_by_dft": {"cubic_cell_side_angstrom": 10.981, "positions_angstrom": {"Ba": [[2.199, 6.304, 1.887], [9.223, 3.335, 1.56]], "Hf": [[9.507, 1.768, 5.586], [3.435, 4.142, 5.264], [7.908, 4.648, 4.912], [5.386, 8.318, 9.072], [1.078, 2.692, 7.696], [5.082, 0.871, 1.224], [3.972, 9.614, 3.34]], "O": [[6.301, 1.166, 10.609], [6.531, 5.826, 5.891], [3.153, 10.242, 5.231], [1.568, 10.45, 8.446], [2.33, 8.353, 6.939], [10.148, 8.644, 6.915], [10.702, 3.779, 8.662], [7.35, 1.259, 8.212], [4.606, 0.477, 3.286], [6.875, 1.152, 2.307], [7.72, 8.538, 6.213], [0.452, 2.504, 5.588], [9.357, 0.36, 4.118], [4.053, 4.871, 0.588], [4.035, 1.801, 10.437], [2.711, 0.663, 1.278], [9.984, 0.767, 1.405], [9.783, 10.205, 9.499], [1.893, 4.149, 3.746], [9.543, 3.488, 4.229], [1.853, 4.314, 6.639], [7.742, 9.977, 0.647], [1.741, 2.07, 9.499], [8.84, 10.906, 6.574], [1.019, 10.051, 0.035], [4.929, 9.719, 1.439], [8.787, 5.284, 8.592], [4.927, 0.639, 7.572], [9.518, 5.238, 0.069], [6.983, 4.716, 0.582], [2.42, 1.265, 6.929], [9.274, 7.502, 9.438], [10.333, 1.533, 7.572], [0.537, 7.191, 10.953], [6.149, 7.609, 10.836], [5.116, 9.065, 7.098], [1.684, 3.605, 0.946], [5.679, 8.702, 3.822], [5.593, 6.682, 2.372], [6.658, 0.699, 5.269], [4.164, 6.699, 8.586], [6.776, 6.783, 8.437], [4.165, 3.749, 8.544], [8.275, 3.117, 6.393], [3.329, 7.721, 4.141], [3.99, 5.894, 6.211], [4.352, 5.084, 3.723], [1.907, 5.199, 9.334], [0.221, 6.568, 7.844], [10.818, 5.716, 3.032], [1.088, 1.363, 3.185], [8.834, 2.12, 10.153], [6.932, 9.724, 8.902], [6.747, 3.631, 3.519], [10.534, 8.169, 4.316], [8.017, 6.117, 3.523], [6.672, 3.829, 8.655], [1.343, 6.446, 5.394], [10.333, 9.148, 1.875], [8.141, 9.016, 3.249], [0.462, 10.427, 5.622], [5.188, 3.356, 5.879], [8.48, 7.467, 0.997], [1.864, 9.476, 3.107], [4.593, 2.706, 2.088], [3.372, 2.227, 4.455], [3.896, 9.829, 9.447], [9.487, 5.7, 5.852]], "Zr": [[5.161, 6.839, 4.507], [10.67, 10.412, 7.715], [10.821, 5.667, 9.592], [9.496, 7.203, 2.794], [9.16, 9.44, 5.129], [2.213, 6.352, 7.476], [1.843, 0.901, 5.063], [8.695, 3.165, 8.476], [8.902, 7.04, 7.359], [5.492, 2.097, 8.857], [6.709, 10.51, 6.978], [2.47, 0.244, 10.16], [2.978, 3.766, 10.268], [6.558, 8.385, 1.716], [5.478, 5.293, 7.673], [10.226, 8.663, 10.873], [8.462, 10.904, 2.333], [0.215, 4.772, 4.821], [5.565, 4.656, 1.926], [5.617, 2.004, 4.266], [8.009, 0.257, 9.967], [7.789, 6.169, 10.378], [2.494, 2.617, 2.431], [1.503, 8.438, 5.049], [0.744, 10.711, 1.899], [3.384, 10.201, 7.326]]}}, "run_times": ["melt and quench on the learned potential PET-MAD-S 1.6 (with VASP's single points, to correct its pressure), 6 runs (97 to 103 atoms): 7,470 to 9,944 s each on 4 vCPUs (AMD EPYC).", "r²SCAN+rVV10 relaxation in VASP, 6 runs (97 to 103 atoms): 342 to 1,683 s each on 16 vCPUs (AMD EPYC, Intel Xeon).", "r²SCAN response to a field in VASP, 4 runs (100 to 103 atoms): 2,656 to 3,614 s each on 16 vCPUs (AMD EPYC).", "r²SCAN+rVV10 force constants in VASP, 4 runs (100 to 103 atoms): 708 to 1,315 s each on 16 vCPUs (AMD EPYC).", "r²SCAN+rVV10 elastic constants in VASP, 6 runs (97 to 103 atoms): 1,000 to 1,953 s each on 16 vCPUs (AMD EPYC, Intel Xeon).", "HSE06 levels in VASP, 4 runs (100 to 103 atoms): 354 to 652 s each on 16 vCPUs (AMD EPYC).", "r²SCAN optical spectrum in VASP, 4 runs (100 to 103 atoms): 585 to 2,202 s each on 16 vCPUs (AMD EPYC, Intel Xeon)."]}